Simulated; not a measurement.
{"formula": "Sc2O3", "space_group": "Ia-3", "property": "point defect", "of": {"defect": "B on O's site"}, "method": {"name": "DD-RSH-CAM supercell at one k-point, with the atoms relaxed from where r²SCAN left them after a search in PBEsol, and corrected for its size, with r²SCAN's changes of energy in a larger supercell of 160 atoms", "program": "VASP 6.6.1, with our DFT code for the band gap and the permittivities, and pydefect 0.10.1 for the correction", "known_error": "This sort of defect wasn't checked systematically, but donors' levels deeper than 0.1 eV were 0.4 eV from measured ones on average, and anion vacancies' 0.2 eV; those tests had no larger supercell and no relaxation in the hybrid. This method failed a later check on impurities of many sorts, though it would have passed without the cases in Ge. It missed 6 of 24 measured levels, and we allowed at most a fifth. With each missed one put at a band edge, it was off by 19% of the gap on average, and a guess of mid-gap by 28%. That leaves out 82 more, which it hadn't settled or hadn't been run for. Of the 17 in hosts other than Ge it missed 3, and was off by 14%, against that guess's 25%."}, "notes": ["In our tests on nine oxides of Zn, Cd or main-group metals, DD-RSH-CAM's gap was always wider than the measured one, by 0.7 eV on average. So this gap may be too wide, and levels may lie nearer one edge or both than is given.", "The remaining notes are on the crystal's structure and ground state.", "The gap in r²SCAN is typically 20 to 30% too narrow, by our tests."], "caution": "Some of these results are doubtful; see the notes after them.", "structure": {"cell": {"a": 9.836}, "sites": [["Sc", "8a", 0, 0, 0], ["Sc", "24d", 0.2859, 0, 0.25], ["O", "48e", 0.0955, 0.1415, 0.6312]], "relaxed_in": "r²SCAN", "starting_structure": "a measured one from the Crystallography Open Database"}, "values": {"host_band_gap_eV": 7.29, "stable_charges": null, "transition_levels": [{"charges": "+3/+2", "above_valence_band_eV": 4.75, "below_conduction_band_eV": 2.54}, {"charges": "+2/0", "above_valence_band_eV": null, "below_conduction_band_eV": null}, {"charges": "0/-1", "above_valence_band_eV": 5.27, "below_conduction_band_eV": 2.02}, {"charges": "-1/-3", "above_valence_band_eV": 6.31, "below_conduction_band_eV": 0.98}], "capture_of_a_carrier": {"charge_before": 2, "captures": "hole", "zero_phonon_line_eV": 4.75, "relaxation_energy_eV": 0.99, "mean_phonon_energy_meV": 66, "huang_rhys_factor": 15.1, "classical_barrier_to_nonradiative_capture_eV": 3.54, "emission_peak_if_radiative_eV": 3.75, "emission_width_at_300_K_eV": 0.65}}, "ground_state": {"method": "r²SCAN", "program": "our DFT code", "energy_above_hull_meV_per_atom": 0, "magnetic_order": "none"}, "notes_on_the_results": {"notes": ["Charges from +3 to −3 were calculated, in a supercell of 80 atoms whose images lie 9.8 Å apart. There, at one mean-value k-point, away from Γ, VASP relaxed 60 defect structures with PBEsol, and then, with r²SCAN, the best at each charge that the defect held. A relaxation stops, often at its first step in the second functional, once it is predicted to gain under 4 meV more in the first or 8 meV in the second, and that gain is counted. One that runs out of steps may have up to 50 meV left. The size correction (after Kumagai and Oba) uses a static permittivity of 15.6.", "VASP then relaxed the perfect cell and seven of the defect's structures in DD-RSH-CAM, on the same lattice. The perfect cell's atoms moved by up to 0.02 Å, which gained 0.05 eV, and the defect's structures were given the same moves beforehand. The valence-band top is the perfect cell's highest level, moved by r²SCAN's step from its k-point to the true top. The gap of 7.29 eV is DD-RSH-CAM's by our DFT code on r²SCAN's structure, plus the 0.05 eV by which relaxing widened it at the cell's k-point. DD-RSH-CAM's share of exact exchange falls from 100% at short range to 24% at long range, which is the inverse of the crystal's electronic permittivity, and is half way between at 0.3 Å.", "The study in r²SCAN has these doubts. The closed shell at a charge of +1 came out unstable beside a stable open one, from whose structure it wasn't started. So a lower form or spin of it may have been missed, and its energy and levels aren't settled. That charge may be the lowest in mid-gap, so the energy there isn't settled. The hybrid started only from its structures, so a level beside a charge of +1 isn't settled here either.", "With r²SCAN, VASP also relaxed the states that are stable or nearly so in a larger supercell, of 160 atoms whose images lie 13.9 Å apart, and corrected them likewise. That changed their energies by +0.10 eV at +3, +0.05 eV at +2, +0.03 eV at +1, −0.04 eV at 0, 0.00 eV at −1, +0.07 eV at −2 and +0.08 eV at −3. DD-RSH-CAM wasn't run in that cell, and its energies at those charges are given the same changes.", "As the Fermi level rises through the gap, the defect's charge seems to go from +3 to +2, then 0, then −1, then −3. (+3/+2) lies 4.75 eV above the valence-band top and 2.54 eV below the conduction-band bottom. (+2/0) isn't settled, and came out 5.22 eV above the valence-band top and 2.07 eV below the conduction-band bottom. It takes more than one electron at once (negative U), and there the charge +1 lies 0.42 eV higher. (0/−1) lies 5.27 eV above the valence-band top and 2.02 eV below the conduction-band bottom. (−1/−3) lies 6.31 eV above the valence-band top and 0.98 eV below the conduction-band bottom. It takes more than one electron at once (negative U), and there the charge −2 lies 0.37 eV higher.", "Counting from the valence-band top, the study from r²SCAN's energies, in HSE06's gap of 5.7 eV, has (+3/+2) at 3.71 eV; (+2/0) at 4.06 eV; (0/−1) at 4.17 eV; (−1/−3) at 5.11 eV. That puts (+3/+2) 1.99 eV, (+2/0) 1.64 eV, (0/−1) 1.53 eV and (−1/−3) 0.58 eV below HSE06's conduction-band bottom. Not all of that study's levels are settled.", "At a charge of −3, it has 4 Sc at 2.12 to 2.29 Å, where O had 4 Sc at 2.08 to 2.15 Å, and lies 0.3 Å off the site. At a charge of −1, it has 1 O at 1.56 Å and 1 Sc at 2.24 Å, where O had 4 Sc at 2.08 to 2.15 Å (of which 3 Sc are now 2.42 to 3.62 Å away), and lies 1.4 Å off the site. At a charge of 0, with one unpaired electron and 40% of the atoms' spin on one B, it has 1 O at 1.47 Å and 1 Sc at 2.28 Å, where O had 4 Sc at 2.08 to 2.15 Å (of which 3 Sc are now 2.40 to 3.59 Å away), and lies 1.4 Å off the site. At a charge of +2, with one unpaired electron and 57% of the atoms' spin on two Sc, it has 2 O at 1.39 Å, where O had 4 Sc at 2.08 to 2.15 Å (of which 4 Sc are now 2.45 to 4.39 Å away), and lies 2.1 Å off the site. At a charge of +3, it has 2 O at 1.39 Å, where O had 4 Sc at 2.08 to 2.15 Å (of which 4 Sc are now 2.44 to 4.41 Å away), and lies 2.0 Å off the site.", "At a charge of +1 it can rearrange, but the best such structure that was found misses being stable by 0.42 eV where it comes nearest: it has 2 O at 1.52 Å, where O had 4 Sc at 2.08 to 2.15 Å (of which 4 Sc are now 2.44 to 3.85 Å away), and lies 1.6 Å off the site, and one O atom has moved 0.7 Å towards the defect's site.", "The defect's own relaxation in DD-RSH-CAM gained 0.04 eV at +3, 0.06 eV at +2, 0.03 eV at +1, 0.03 eV at 0, 0.03 eV at −1, 0.03 eV at −2 and 0.03 eV at −3.", "At a charge of +2 the defect can capture a hole from the valence-band top, which frees 4.75 eV. The atoms then move, by 1.7 amu^½ Å in mass-weighted distance, and give 0.99 eV to phonons, so the emission peaks at 3.75 eV. Of that relaxation, 0.36 eV is the correction for the cell's size, mostly for the ions' polarisation beyond it. The motion and its forces are only those within the cell. By the forces that set off that motion, the phonons' mean energy is 66 meV, and so the Huang–Rhys factor is 15. That makes the band 0.60 eV wide at half its height in the cold, and 0.65 eV at 300 K. The two states' parabolas cross 3.5 eV up, which is the classical barrier to capture without light. Any error in DD-RSH-CAM's gap passes into these energies. Stiff modes rule the phonons' mean energy, so the Huang–Rhys factor is a lower bound. This hybrid's light wasn't checked against measurement.", "No charge more positive than +3 was calculated, though it may reach one, so a level may be missing. At a charge of +2 and +3 it has moved so far that it is really an interstitial beside a vacancy. Only the nearest neighbours are listed, so longer bonds may be left out.", "This defect has no settled list of stable charges in r²SCAN, HSE06 or DD-RSH-CAM, so the functionals aren't compared on those, or on whether it has donor or acceptor levels. Of the levels that can be compared, (−1/−3) differs most: r²SCAN, HSE06 and DD-RSH-CAM put it 90%, 93% and 87% of the way up their gaps, and differ by 6% of the gap. Levels that aren't settled in r²SCAN, HSE06 or DD-RSH-CAM are left out of this comparison, and the functionals may differ more on those. These results aren't independent: each hybrid starts from r²SCAN's structures and spins and tries no other charge, and r²SCAN takes HSE06's band edges.", "The remaining notes are on the crystal's structure and ground state.", "Only estimates put some other structures of this formula higher, so one may still be lower. They rest partly on a stored DFT result in ABINIT's r²SCAN, shifted by a fit to the scale of our DFT code's r²SCAN, and partly on a structure that a learned potential relaxed, and DFT didn't."]}, "run_times": {"this_property": ["Our DFT code, r²SCAN DFPT permittivity and Born charges with their ground state (40 atoms, 3×3×3 k-mesh, further k-points of its own for the field's response): 35 s on 16 vCPUs (AMD EPYC).", "Our DFT code, RPA@r²SCAN dielectric matrix at one q-point with its ground state (40 atoms, 1 k-point, 1,985 empty bands, 150 eV screening cutoff): 77 s on 16 vCPUs (Intel Xeon).", "Our DFT code, DD-RSH-CAM single point (40 atoms, 3×3×3 k-mesh): 1.9 min on 16 vCPUs (AMD EPYC).", "Our DFT code, DD-RSH-CAM's screened stand-in single point with band energies (40 atoms, 3×3×3 k-mesh, bands at 3 k-points): 4.7 min on 16 vCPUs (Intel Xeon).", "Our DFT code, r²SCAN single point (40 atoms, 3×3×3 k-mesh): 9 s on 4 vCPUs (AMD EPYC).", "Our DFT code, HSE06 single point with band energies (40 atoms, 3×3×3 k-mesh, bands at 3 k-points): 2.1 min on 16 vCPUs (AMD EPYC).", "Our DFT code, r²SCAN single point with band energies (40 atoms, 4×4×4 k-mesh, bands at 4 k-points): 6 s on 16 vCPUs (AMD EPYC).", "Our DFT code, r²SCAN DFPT Γ-point phonons, permittivity and Born charges with their ground state (40 atoms, 3×3×3 k-mesh, further k-points of its own for the field's response): 77 s on 16 vCPUs (AMD EPYC).", "pydefect, finite-size charge corrections, 76 runs: 1 to 4 s each on 4 vCPUs, summing to 3.1 min.", "Its runs, timed or not, include those on the perfect crystal, and the semilocal search for the defect's structures."]}}